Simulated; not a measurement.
{"formula": "C19H15BrO3", "space_group": "P-1", "property": "relaxed structure and formation energy", "method": {"name": "r²SCAN+rVV10", "program": "dft", "known_error": "On molecular and organic crystals with hydrogen in our tests, none with a Hubbard U, it put 14 formation energies 0.1 eV per atom below their measured enthalpies, and made volumes 5% too small, on average. Its competing phases and elements may have used any of our builds. Put on one zero, their energies agreed within 0.13 meV per atom in nine of ten, but about one magnetic run in fifty ended in another state."}, "notes": ["The hull is built from a list of measured and predicted phases of these elements, in the same method. Most of those were relaxed by a learned potential and then loosely by DFT, which in a few left the potential's cell as it was.", "The formation energy leaves out zero-point energy, which matters with so much hydrogen.", "The cohesive energy is relative to free atoms, and not to free molecules.", "An organic compound can lie far above the hull and still keep, since its bonds change only over high barriers.", "The groups are judged by their atoms' distances, and leave out bonds to metals.", "A label such as C1 counts that element's sites, in the structure's order.", "The formation energy is relative to graphite, H₂ molecules, O₂ molecules and solid Br₂.", "Our list of phases has no other structure of this formula, so none was compared.", "In a crystal of molecules, the gap in r²SCAN+rVV10 was typically 35 to 45% narrower than by G₀W₀ in our tests."], "structure": {"cell": {"a": 7.273, "b": 9.948, "c": 10.999, "alpha": 97.71, "beta": 95.3, "gamma": 106.49}, "sites": [["C", "2i", 0.0044, 0.2379, 0.247], ["C", "2i", 0.0248, 0.746, 0.2084], ["C", "2i", 0.0517, 0.852, 0.3034], ["C", "2i", 0.1187, 0.2725, 0.9016], ["C", "2i", 0.1244, 0.6333, 0.2065], ["C", "2i", 0.145, 0.2415, 0.3374], ["C", "2i", 0.1966, 0.8443, 0.7463], ["C", "2i", 0.2619, 0.5128, 0.6124], ["C", "2i", 0.3071, 0.07, 0.0757], ["C", "2i", 0.3283, 0.7377, 0.9198], ["C", "2i", 0.3239, 0.6167, 0.5403], ["C", "2i", 0.3484, 0.3192, 0.3496], ["C", "2i", 0.338, 0.1678, 0.9953], ["C", "2i", 0.3546, 0.8361, 0.8383], ["C", "2i", 0.3909, 0.4951, 0.706], ["C", "2i", 0.4182, 0.4214, 0.2749], ["C", "2i", 0.4608, 0.0691, 0.1591], ["C", "2i", 0.4821, 0.7347, 1.0027], ["C", "2i", 0.4838, 0.3008, 0.441], ["H", "2i", 0.029, 0.0716, 0.6969], ["H", "2i", 0.0366, 0.2925, 0.1692], ["H", "2i", 0.032, 0.5374, 0.2335], ["H", "2i", 0.0995, 0.1811, 0.4103], ["H", "2i", 0.1132, 0.4449, 0.5946], ["H", "2i", 0.1545, 0.8634, 0.3851], ["H", "2i", 0.1541, 0.6002, 0.1138], ["H", "2i", 0.1639, -0.0036, 0.0722], ["H", "2i", 0.1887, 0.6604, 0.9183], ["H", "2i", 0.2239, 0.6336, 0.4691], ["H", "2i", 0.2592, 0.6708, 0.2703], ["H", "2i", 0.3192, 0.4351, 0.2012], ["H", "2i", 0.3424, 0.415, 0.7632], ["H", "2i", 0.4412, -0.0056, 0.2235], ["H", "2i", 0.4629, 0.6575, 0.0648], ["O", "2i", 0.1719, 0.3775, 0.9812], ["O", "2i", 0.1845, 0.1577, 0.9058], ["O", "2i", 0.2348, 0.9197, 0.6664], ["Br", "2i", 0.4087, 0.1588, 0.5411]], "relaxed_in": "r²SCAN+rVV10", "before_relaxation": {"source": "a measured one from the Crystallography Open Database", "space_group": "P-1", "cell": {"a": 7.527, "b": 10.194, "c": 11.578, "alpha": 96.23, "beta": 98.43, "gamma": 108.76}, "sites": [["C", "2i", 0.0002, 0.2395, 0.2545], ["C", "2i", 0.0245, 0.747, 0.2005], ["C", "2i", 0.0487, 0.8458, 0.2963], ["C", "2i", 0.1197, 0.2743, 0.9088], ["C", "2i", 0.1292, 0.6479, 0.1967], ["C", "2i", 0.1388, 0.2422, 0.3401], ["C", "2i", 0.2024, 0.8441, 0.7467], ["C", "2i", 0.2645, 0.5226, 0.6147], ["C", "2i", 0.3089, 0.0798, 0.0708], ["C", "2i", 0.325, 0.7351, 0.9151], ["C", "2i", 0.3277, 0.6237, 0.5457], ["C", "2i", 0.3438, 0.3211, 0.3542], ["C", "2i", 0.3452, 0.1763, 0.9961], ["C", "2i", 0.3567, 0.8329, 0.8382], ["C", "2i", 0.3955, 0.5002, 0.7003], ["C", "2i", 0.4135, 0.4222, 0.2847], ["C", "2i", 0.457, 0.0756, 0.1537], ["C", "2i", 0.475, 0.7295, 0.9973], ["C", "2i", 0.4797, 0.2994, 0.4395], ["H", "2i", 0.022, 0.0943, 0.7067], ["H", "2i", 0.03, 0.2907, 0.1939], ["H", "2i", 0.0581, 0.5633, 0.2222], ["H", "2i", 0.1024, 0.1881, 0.398], ["H", "2i", 0.1352, 0.47, 0.6038], ["H", "2i", 0.136, 0.8534, 0.3646], ["H", "2i", 0.1461, 0.6259, 0.1172], ["H", "2i", 0.1854, 0.0177, 0.0655], ["H", "2i", 0.202, 0.6729, 0.9112], ["H", "2i", 0.2401, 0.6403, 0.4888], ["H", "2i", 0.2521, 0.6896, 0.2482], ["H", "2i", 0.3276, 0.4378, 0.226], ["H", "2i", 0.3543, 0.4326, 0.7476], ["H", "2i", 0.4326, 0.0107, 0.2052], ["H", "2i", 0.4539, 0.6628, 0.0472], ["O", "2i", 0.1651, 0.3662, 0.9927], ["O", "2i", 0.1953, 0.1698, 0.9046], ["O", "2i", 0.2418, 0.9217, 0.6754], ["Br", "2i", 0.4058, 0.1598, 0.5367]]}}, "values": {"formation_energy_eV_per_atom": -0.115, "energy_above_hull_meV_per_atom": 236, "cohesive_energy_eV_per_atom": 5.16, "band_gap_eV": 2.33, "gap_is_direct": false, "least_direct_gap_eV": 2.36, "density_g_per_cm3": 1.65, "volume_Å3_per_atom": 9.86, "magnetic_order": "none", "covalent_groups_of_non_metals_per_formula_unit": {"C19H15BrO3": 1}, "dimensions_of_bonding": 0, "is_polar": false, "nearest_neighbours_Å": {"C–H": 1.08, "C–O": 1.21, "C–C": 1.34, "C–Br": 1.9}, "neighbours": {"C1, C6, C8, C9, C10, C11, C15, C16, C17 and C18": "1 H at 1.08 to 1.09 Å and 2 C at 1.35 to 1.47 Å (C–C–C 119 to 127°)", "C2, C12 and C14": "3 C at 1.34 to 1.50 Å", "C3": "2 H at 1.08 and 1.09 Å (117° apart) and 1 C at 1.34 Å", "C4": "2 O at 1.21 and 1.36 Å and 1 C at 1.48 Å", "C5": "3 H (2 at 1.09 and 1 at 1.10 Å) and 1 C at 1.50 Å", "C7": "1 O at 1.23 Å and 2 C at 1.47 and 1.49 Å", "C13": "2 C at 1.39 Å and 1 O at 1.39 Å", "C19": "2 C at 1.39 and 1.41 Å (122° apart) and 1 Br at 1.90 Å", "H1, H2, H3, H4, H5, H6, H7, H8, H9, H10, H11, H12, H13, H14 and H15": "1 C at 1.08 to 1.10 Å", "O1 and O3": "1 C at 1.21 to 1.23 Å", "O2": "2 C at 1.36 and 1.39 Å (119° apart)", "Br": "1 C at 1.90 Å"}, "lowest_mixture_of_other_formulas": [{"formula": "C", "share_of_atoms": 0.447}, {"formula": "(H3O)Br·2H2O", "space_group": "Cc", "share_of_atoms": 0.289, "formation_energy_eV_per_atom": -0.978, "structure_is_from": "the Materials Project"}, {"formula": "CH4", "space_group": "I-43m", "share_of_atoms": 0.263, "formation_energy_eV_per_atom": -0.258, "structure_is_from": "the Materials Project"}], "energy_above_that_mixture_meV_per_atom": 236}, "measured": ["Measured at an unlisted temperature: a = 7.527 Å, b = 10.194 Å, c = 11.578 Å, α = 96.23°, β = 98.43° and γ = 108.76° (Jeyabharathi et al., Acta Crystallographica C, 2002; COD 2012421). The relaxed volume is 8.7% smaller. In the measured cell, the relaxed fractional coordinates put every atom but H within 0.20 Å of its measured place, and every H within 0.35 Å. A measured place of H is often rough, above all where it was found with X-rays, which hardly see H and put it too near the atom that it is bonded to."], "notes_on_the_results": {"notes": ["DFT reaches this structure both by itself and after a learned potential has taken the relaxation's first steps. No distortion of lower symmetry was looked for, except any that an order of spins or orbitals brings, so the crystal may be unstable against one.", "Its volume ends 9% smaller than in the measured structure from which it began. The calculation leaves out thermal and zero-point expansion.", "The strongest bonds, judged by their lengths, form separate C₁₉H₁₅O₃Br groups, and the shortest contact between those is H–H at 2.26 Å. Between atoms other than H it is O–Br at 2.94 Å.", "No moments survive from a start with parallel spins.", "The band gap is indirect, from the zone-boundary point k = (0, 0, 0.5) to the zone-boundary point k = (0, 0.5, 0). The least direct gap lies at Γ. Here k is in the reciprocal axes of the conventional cell."]}, "run_times": {"relaxation_and_ground_state": ["The learned potential PET-MAD, first guess at the structure, which DFT may not use (76 atoms): 57 s on 4 vCPUs (Intel Xeon).", "r²SCAN+rVV10 single point, 2 runs (76 atoms, 12 k-points, spin-polarised): 25 to 26 s each on 16 vCPUs (Intel Xeon).", "r²SCAN+rVV10 relaxation, 5 runs (76 atoms): from 6 s (12 k-points, 2 steps) to 64 s (12 k-points, 15 steps) on 16 vCPUs, summing to 2.5 min.", "r²SCAN+rVV10 single point with band energies, 2 runs (76 atoms, 18 k-points): 34 s (bands at 29 k-points) and 38 s (bands at 65 k-points) on 16 vCPUs (Intel Xeon).", "Together these used 77 vCPU-minutes."]}}